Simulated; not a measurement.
{"formula": "Ni2Te3O8", "space_group": "C2/c", "property": "dielectric response", "method": {"name": "r²SCAN+U (U = 2.4 eV on Ni) finite displacements for the vibrations and the Born charges, by forces and Berry phases, and PBEsol+U (U = 6.2 eV on Ni) perturbation theory for the electronic permittivity, at 0 K, in its magnetic order", "program": "dft", "known_error": "In our tests on magnetic insulators, nearly all with a U, PBEsol's electronic permittivity on its own structures was typically 17% above the measured one (17 crystals, whose mean errors ran from 5 to 40%), and in CrN, where it stood in as it does here, both permittivities were about 35% above those of one measured film."}, "notes": ["The indices and the reflectance, at normal incidence, hold well below the gap and above the vibrations, and the polarisability is by Clausius and Mossotti's relation. A single permittivity is a mean over directions, and the single index and the reflectance follow from the mean electronic permittivity. The principal indices are listed lowest first, and the birefringence is their spread.", "Tensors have x along a and y in the plane of a and b, and a Born tensor is that of the atom at its site's listed position, with a row for each direction of the field. An element's sites are numbered in the structure's order.", "The listed frequencies are harmonic, at Γ and transverse, with each degenerate set given once. Stability away from Γ wasn't calculated.", "The values leave out spin–orbit coupling.", "The remaining notes are on the crystal's structure and ground state.", "In our tests on oxides of divalent Mn or Ni, the gap in r²SCAN with a U was mostly too narrow, by up to 1.8 eV.", "r²SCAN+U can choose the wrong magnetic order, or give one to a crystal that really has none."], "caution": "Some of these results are doubtful; see the notes after them.", "structure": {"cell": {"a": 12.466, "b": 5.219, "c": 11.499, "beta": 98.56}, "sites": [["Ni", "8f", 0.2351, 0.1796, 0.3559], ["Te", "4e", 0, 0.8221, 0.25], ["Te", "8f", 0.1353, 0.1835, 0.0572], ["O", "8f", 0.0815, 0.0515, 0.3539], ["O", "8f", 0.113, 0.1468, 0.6322], ["O", "8f", 0.2014, 0.3447, 0.1966], ["O", "8f", 0.2343, 0.4911, 0.974]], "relaxed_in": "r²SCAN+U (U = 2.4 eV on Ni)", "starting_structure": "a calculated one from the Materials Project"}, "values": {"static_permittivity": 15.8, "electronic_permittivity": 4.63, "ionic_permittivity": 11.2, "refractive_index": 2.15, "principal_refractive_indices": [2.052, 2.1, 2.298], "birefringence": 0.246, "reflectance_below_the_gap": 0.134, "electronic_polarisability_Å3_per_formula_unit": 24.2, "static_permittivity_tensor": [[20.0, 0, -7.6], [0, 10.1, 0], [-7.6, 0, 17.4]], "electronic_permittivity_tensor": [[4.67, 0, -0.4], [0, 4.21, 0], [-0.4, 0, 5.02]], "born_charges_e": [{"site": "Ni", "mean": 2.23, "tensor": [[2.01, 0.37, -0.01], [0.41, 2.48, 0.04], [0.16, -0.31, 2.21]]}, {"site": "Te1", "mean": 3.85, "tensor": [[5.13, 0, -1.52], [0, 1.49, 0], [-1.05, 0, 4.92]]}, {"site": "Te2", "mean": 4.06, "tensor": [[3.71, 1.64, -0.54], [1.1, 3.91, 0.24], [-0.62, -0.25, 4.55]]}, {"site": "O1", "mean": -1.94, "tensor": [[-2.13, -0.5, -0.52], [-0.19, -1.11, 0.23], [-0.49, -0.35, -2.59]]}, {"site": "O2", "mean": -2.3, "tensor": [[-2.64, 1.05, 1.41], [0, -2.03, -0.71], [0.92, -1.09, -2.21]]}, {"site": "O3", "mean": -1.82, "tensor": [[-1.15, -0.3, -0.09], [-0.52, -1.77, -0.47], [-0.56, -0.14, -2.54]]}, {"site": "O4", "mean": -2.15, "tensor": [[-2.37, -0.25, 0.51], [-0.39, -2.22, 0.31], [1.1, 0.33, -1.88]]}], "infrared_active_frequencies_cm-1": [74, 92, 116, 125, 130, 146, 151, 165, 185, 195, 199, 222, 225, 235, 252, 261, 283, 306, 316, 348, 373, 375, 392, 421, 477, 481, 494, 502, 532, 580, 625, 657, 684, 713, 732, 733], "permittivity_that_each_adds": [0.16, 0.08, 0.04, 0.75, 1.79, 0.0, 0.75, 0.31, 0.64, 0.02, 1.1, 0.02, 1.55, 0.53, 0.13, 0.1, 0.6, 0.38, 0.28, 0.0, 0.39, 0.13, 0.1, 0.03, 0.22, 0.07, 0.47, 0.05, 0.08, 0.03, 0.04, 0.04, 0.22, 0.04, 0.0, 0.03], "other_optical_frequencies_cm-1": [67, 68, 86, 113, 122, 129, 131, 157, 162, 173, 193, 195, 204, 216, 244, 256, 262, 282, 285, 308, 321, 334, 336, 368, 376, 410, 416, 483, 506, 527, 538, 559, 609, 613, 617, 670, 715, 733, 755], "highest_polar_longitudinal_frequency_cm-1": 758}, "ground_state": {"method": "r²SCAN+U", "program": "dft", "energy_above_hull_meV_per_atom": 0, "magnetic_order": "antiferromagnetic"}, "notes_on_the_results": {"notes": ["Perturbation theory here doesn't take r²SCAN with spin, so the electronic permittivity is PBEsol+U's, on the same structure. HSE06 gave no electronic permittivity. The response to a field didn't converge with the k-points of our usual mesh, and no finer one was run. So PBEsol stood in for HSE06, with a U of 6.2 eV on Ni. In our tests PBEsol+U's value was 8 to 34% above HSE06's in seven magnets, and 81% in one with a narrow gap, so it doesn't compare well with another crystal's in HSE06.", "Of the 11.2 that the ions add to the mean permittivity, 1.79 comes from the vibration at 130 cm⁻¹ (kinetic energy 43% Te, 42% O and 15% Ni), 1.55 from that at 225 cm⁻¹ (45% O, 45% Ni and 11% Te) and 1.10 from that at 199 cm⁻¹ (83% O and 12% Te). The lowest vibration that adds 0.1 or more is at 74 cm⁻¹ (68% Te, 20% O and 12% Ni), and adds 0.16. The polar vibrations' mean frequency, weighted by what each adds and taken over inverse squares, is 177 cm⁻¹.", "The lowest optical vibration's kinetic energy is 68% Te, 17% O and 15% Ni, and the highest one's 90% O.", "The structure's symmetry forbids piezoelectricity.", "For comparison, the crystal was relaxed again and calculated wholly in PBEsol, with a U of 6.2 eV on Ni. Its volume there is 1.0% smaller. Its gap on the k-mesh is then 3.17 eV. That gives a mean electronic permittivity of 4.75 and a static one of 15.8, with the lowest vibration at 66 cm⁻¹. That relaxation, and any run in PBEsol with phonons or Berry phases, count in this record's times, but not in its values.", "A separate calculation in HSE06, on the structure that is given, and free to go on to a finer k-mesh, gave a mean electronic permittivity of 4.13."]}, "run_times": {"this_property": ["r²SCAN+U finite-difference Γ-point phonons with their ground state (52 atoms, 12 k-points, spin-polarised): 2.9 h on 16 vCPUs (AMD EPYC).", "r²SCAN+U single point with Berry-phase polarisation, 40 runs (52 atoms, 20 k-points, spin-polarised): 5.1 to 13 min each on 16 vCPUs (AMD EPYC), summing to 5.9 h.", "HSE06 single point (52 atoms, 4 k-points, spin-polarised): 68 s on 16 vCPUs (AMD EPYC).", "HSE06 DFPT permittivity and Born charges with their ground state (52 atoms, 4 k-points, spin-polarised): 89 min on 32 vCPUs (AMD EPYC).", "PBEsol+U single point, 2 runs (52 atoms, spin-polarised): 29 s (12 k-points) and 1.8 min (60 k-points) on 4 vCPUs.", "PBEsol+U single point (52 atoms, 60 k-points, spin-polarised): 36 s on 16 vCPUs (AMD EPYC).", "PBEsol+U single point with band energies, 5 runs (52 atoms, 60 k-points, spin-polarised): from 65 s (bands at 39 k-points) to 2.9 min (bands at 62 k-points) on 16 vCPUs, summing to 8.6 min.", "PBEsol+U single point with band energies (52 atoms, 60 k-points, bands at 11 k-points, spin-polarised): 4 s on one H100 GPU.", "PBEsol+U DFPT permittivity and Born charges with their ground state (52 atoms, 4 k-points, spin-polarised): 12 min on 16 vCPUs (AMD EPYC).", "PBEsol+U DFPT permittivity and Born charges with their ground state (52 atoms, 12 k-points, 144-point k-mesh for the field's response in a reduced basis, spin-polarised): 28 min on 32 vCPUs (Intel Xeon).", "PBEsol+U relaxation (52 atoms, 12 k-points, spin-polarised, 8 steps): 69 s on 4 vCPUs (AMD EPYC 9R45).", "PBEsol+U DFPT Γ-point phonons, permittivity and Born charges with their ground state (52 atoms, 12 k-points, further k-points of its own for the field's response, spin-polarised): 14 min on 16 vCPUs (AMD EPYC).", "Together these used 212 vCPU-hours and 4 s of an H100."]}}